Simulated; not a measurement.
{"formula": "Y4GaN3", "space_group": "P6_3/mmc", "property": "orbital make-up of the electronic states", "method": {"name": "r²SCAN, with Löwdin's projections of the states", "program": "our DFT code", "known_error": "In our tests on 61 crystals, our DFT code and VASP agreed within 0.05 eV on a centre and 1 point on a share nine times in ten, but another choice of orbitals often changes a share by 10 to 60% of itself, and typically moves a centre by 0.1 eV, or by 0.3 for an early metal's d and 0.7 for a metal's p."}, "notes": ["Our DFT code projects the states on free atoms' orbitals, made orthogonal by Löwdin's method, and our own script averages over energy, so counts and shares are approximate.", "A shell's centre is the mean energy of the middle 80% of its filled states, over all its element's atoms, and its marks are the means around their 10% and 90% points. Its count includes its share of the bonds, so a formally empty shell has one too.", "What a shell has below the lowest energy that is counted, as in the 2s bands of N, O and F, is left out, so its count can be short.", "Energies are from the Fermi level, and states are counted down to −12 eV, or −17 for Ga 4s. A shell may have gaps between its marks, so its centre is a mean and needn't be a level. Weight in a distant band can pull a mark far out, and the centre too.", "Densities of states are of both spins, and are converged to about 5%, except beside narrow peaks and in dips. Those at the Fermi level are averaged over about 0.1 eV, so beside a steep edge they take in its tail.", "The rest of the states lies in shells that aren't named, such as most elements' outer s, or in no orbital, as between the atoms. Most metals' empty p shells aren't projected on, so their neighbours' counts and shares take in part of that weight.", "The d shell of Y is wide enough to take in part of the neighbours' states, so its weight in the filled states and at the Fermi level can be too high."], "values": {"filled_shells": {"Y 4d": {"electrons_per_atom": 1.6, "centre_eV": -2.93, "lower_mark_eV": -4.7, "upper_mark_eV": -0.5}, "Ga 4s": {"electrons_per_atom": 1.3, "centre_eV": -5.49, "lower_mark_eV": -7.2, "upper_mark_eV": -3.0}, "Ga 4p": {"electrons_per_atom": 2.2, "centre_eV": -1.29, "lower_mark_eV": -4.9, "upper_mark_eV": -0.4}, "N 2p": {"electrons_per_atom": 4.2, "centre_eV": -3.31, "lower_mark_eV": -4.4, "upper_mark_eV": -2.6}}, "states_at_the_fermi_level_per_eV_per_atom": 0.22, "mean_states_per_eV_per_atom_in_ranges_from_the_fermi_level": {"−1.5 to 0 eV": 0.3, "−0.3 to 0 eV": 0.21, "0 to 0.3 eV": 0.23, "0 to 1.5 eV": 0.28}, "shares_at_the_fermi_level_percent": {"Y 4d": 70, "Ga 4p": 21, "N 2p": 4, "Ga 4s": 2, "the rest": 3}, "states_at_the_fermi_level_per_eV_per_atom_of_its_element": {"Y 4d": 0.31, "Ga 4s": 0.032, "Ga 4p": 0.38, "N 2p": 0.024}}, "structure": {"cell": {"a": 3.484, "c": 26.175}, "sites": [["Y", "4e", 0, 0, 0.1586], ["Y", "4f", "1/3", "2/3", 0.0527], ["Ga", "2c", "1/3", "2/3", 0.25], ["N", "2a", 0, 0, 0], ["N", "4f", "1/3", "2/3", 0.6098]], "relaxed_in": "r²SCAN", "starting_structure": "a calculated one from the Open Quantum Materials Database"}, "ground_state": {"method": "r²SCAN", "program": "our DFT code", "energy_above_hull_meV_per_atom": 83, "magnetic_order": "none"}, "notes_on_the_results": {"notes": ["Within 1.5 eV of the Fermi level the density of states, per eV and atom and averaged over about 0.1 eV, is highest (0.66) at −0.60 eV. It stays above half of that from −1.03 to −0.48 eV. Within 1.5 eV of the Fermi level it is lowest (0.13) at the lower end of that range."]}, "run_times": {"this_property": ["Our DFT code, r²SCAN single point with density of states (16 atoms, 432 k-points, 1,452-point k-mesh for the density of states): 27 s on 16 vCPUs (AMD EPYC)."]}}